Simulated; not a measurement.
{"property": "the equilibrium shape of a monolayer island, and the repulsion between steps, from series of vicinal faces", "crystal": "fcc Cu", "terrace": "(110)", "series": ["Steps on Cu(110), by the step's direction"], "method": "Plane-wave PAW DFT in VASP 6.6.1, in r²SCAN+rVV10, PBEsol, RPBE and LDA, with the dataset Cu (made for PBE), a cutoff of 400 eV and 0.3 eV of first-order Methfessel–Paxton smearing, from which the energies are extrapolated to none. In rVV10, b is 11.95. PBEsol relaxed the atoms, keeping their symmetry, until no force passed 0.010 eV/Å, with rough real-space projectors and 16 to 60 k-points in the whole zone. Each method's energy is a single point on that structure, stretched to the method's own bulk lattice, on 75 to 280 k-points in PBEsol and as dense a mesh in the others. Each slab's energy includes a small correction for the truncation of its Ewald sum. The runs have no spin. There is no spin–orbit, zero-point or thermal term. No reconstruction was tried, though some real faces and edges have one. The slabs are about 18 Å thick.", "definitions": "A step's energy is that of a vicinal face, which is a regular staircase of steps one layer high, less that of its terraces, from flat slabs, for each length of step. Where an edge can end in several ways the lowest counts. Elastic and dipolar forces between steps add a strength over the squared width to the lone step's energy. The fit takes that form. Its ± adds in quadrature its standard error, from few points, and its change when the terraces' energy comes from the two flat slabs of the nearest thicknesses in place of a line through all. It leaves out other errors that the points share. These terraces are narrow, and electronic interactions, which can have either sign, may outweigh that term, so a strength isn't resolved if it's within about three errors of zero, or if the energies change little more with the width than in the numerical checks. The ratios and the shape use each step's widest terraces, and not the fit. The shape is Wulff's construction for a large island one layer high at 0 K, from these directions alone. At real temperatures kinks round its corners.", "known_errors": "This method missed our check against eight ratios of step energies from measured island shapes, which are at finite temperature. r²SCAN+rVV10's median error was 14% (PBEsol 12%, LDA 10%, RPBE 21%), against our mark of 5%, and 15% for guessing that all steps are alike. It was within 7% on Cu(111), Cu(100), Al(111) and Pb(111), and 22% high on Pt(111). Those figures are for Al's first slabs, which were 18 Å thick. At 24 Å, with a denser k-mesh and wider smearing, r²SCAN+rVV10's ratio for Al(111) goes from 3% low to 7% low, which puts the wrong step lowest. In PBEsol tests, steps' energies on Cu(111), Cu(100), Ru(0001), Mo(110) and Ir(111) stayed within ±1.5% in slabs 16 to 24 Å thick. Al's were up to 17% higher at 18 Å than at 24 Å with a denser k-mesh and wider smearing. From 24 to 36 Å, four of Al's then stayed within ±3%. One on Ir(110) varied by ±9% from 18 to 30 Å, one on Pb(100) by ±10% from 18 to 24 Å, and one on Pb(111) by ±13% from 18 to 36 Å. On wide terraces of Cu and Ag, a k-mesh 1.7 times as dense each way moved them by 1 to 3%. So a ratio within about 5% of one isn't resolved.", "steps": {"the step along [1-10]": {"vicinal_faces": ["(3 3 -1)", "(5 5 -1)", "(7 7 -1)", "(9 9 -1)"], "terraces'_widths_in_PBEsol_ang": [5.4, 8.9, 12.5, 16.1], "energies_meV_per_ang": {"r²SCAN+rVV10": [9.1, 7.2, 7.1, 7.6], "PBEsol": [5.0, 3.1, 2.6, 2.9], "RPBE": [0.4, 0.1, -0.1, -2.0], "LDA": [5.8, 3.7, 3.0, 3.6]}, "each_one's_largest_change_in_PBEsol_on_a_thinner_slab_or_a_coarser_k_mesh_meV_per_ang": [0.4, 1.5, 2.9, 5.0], "fitted_lone_step's_energy_meV_per_ang": {"r²SCAN+rVV10": "6.9 ± 1.5", "PBEsol": "2.3 ± 0.7", "RPBE": "-1.1 ± 1.0", "LDA": "2.9 ± 0.5"}, "fitted_strength_of_repulsion_meV_ang": {"r²SCAN+rVV10": "60 ± 40", "PBEsol": "76 ± 21", "RPBE": "54 ± 45", "LDA": "80 ± 22"}, "sides_that_symmetry_makes_alike": 2, "share_of_the_island's_outline_percent": {"r²SCAN+rVV10": 86, "PBEsol": 94, "LDA": 93}}, "the step along [001]": {"vicinal_faces": ["(210)", "(320)", "(430)", "(650)"], "terraces'_widths_in_PBEsol_ang": [3.8, 6.3, 8.8, 13.9], "energies_meV_per_ang": {"r²SCAN+rVV10": [49.5, 48.0, 47.9, 49.1], "PBEsol": [46.4, 45.6, 45.6, 45.9], "RPBE": [33.3, 33.6, 31.8, 32.6], "LDA": [50.1, 49.5, 49.1, 49.5]}, "each_one's_largest_change_in_PBEsol_on_a_thinner_slab_or_a_coarser_k_mesh_meV_per_ang": [1.0, 0.7, 0.8, 3.3], "fitted_lone_step's_energy_meV_per_ang": {"r²SCAN+rVV10": "48.2 ± 1.3", "PBEsol": "45.6 ± 0.5", "RPBE": "32.4 ± 0.8", "LDA": "49.2 ± 0.3"}, "fitted_strength_of_repulsion_meV_ang": {"r²SCAN+rVV10": "15 ± 21", "PBEsol": "10 ± 8", "RPBE": "15 ± 18", "LDA": "13 ± 6"}, "sides_that_symmetry_makes_alike": 2, "share_of_the_island's_outline_percent": {"r²SCAN+rVV10": 10, "PBEsol": 6, "LDA": 5}}, "the step along [1-12]": {"vicinal_faces": ["(5 3 -1)", "(7 5 -1)", "(11 9 -1)", "(13 11 -1)"], "terraces'_widths_in_PBEsol_ang": [4.1, 6.2, 10.3, 12.4], "energies_meV_per_ang": {"r²SCAN+rVV10": [42.7, 42.8, 44.2, 43.4], "PBEsol": [39.4, 39.7, 41.1, 39.6], "RPBE": [27.9, 27.3, 29.2, 28.0], "LDA": [42.7, 41.7, 43.3, 41.9]}, "each_one's_largest_change_in_PBEsol_on_a_thinner_slab_or_a_coarser_k_mesh_meV_per_ang": [0.1, 1.0, 1.5, 2.1], "fitted_lone_step's_energy_meV_per_ang": {"r²SCAN+rVV10": "43.8 ± 1.2", "PBEsol": "40.4 ± 0.8", "RPBE": "28.5 ± 0.8", "LDA": "42.3 ± 0.7"}, "fitted_strength_of_repulsion_meV_ang": {"r²SCAN+rVV10": "-22 ± 18", "PBEsol": "-18 ± 19", "RPBE": "-15 ± 24", "LDA": "2 ± 20"}, "sides_that_symmetry_makes_alike": 4, "share_of_the_island's_outline_percent": {"r²SCAN+rVV10": 4, "PBEsol": 0, "LDA": 2}}}, "lowest_step": {"r²SCAN+rVV10": "the step along [1-10]", "PBEsol": "the step along [1-10]", "RPBE": "the step along [1-10]", "LDA": "the step along [1-10]"}, "ratios_of_energies_to_that_of_the step along [1-10]": {"the step along [001]": {"r²SCAN+rVV10": 6.47, "PBEsol": 15.89, "LDA": 13.69}, "the step along [1-12]": {"r²SCAN+rVV10": 5.72, "PBEsol": 13.74, "LDA": 11.59}}, "island's_greatest_width_divided_by_its_least": {"r²SCAN+rVV10": 6.52}, "bulk_lattices_ang": {"r²SCAN+rVV10": {"a": 3.571}, "PBEsol": {"a": 3.57}, "RPBE": {"a": 3.677}, "LDA": {"a": 3.528}}, "doubts": ["Some of these results are doubtful; see the notes after them."], "notes_on_the_results": {"doubts": ["Of the (5 5 -1) face: The thinner slab moves PBEsol's dipole of -0.016 debye by 0.012, so the dipoles are only rough.", "Of the (7 7 -1) face: A numerical check moves PBEsol's 7 meV by 7 meV, so the values may be off by about as much. The thinner slab moves PBEsol's dipole of -0.028 debye by 0.018, so the dipoles are only rough.", "Of the (9 9 -1) face: A numerical check moves PBEsol's 7 meV by 13 meV, so the values may be off by about as much. The thinner slab moves PBEsol's dipole of -0.038 debye by 0.022, so the dipoles are only rough.", "Of the (320) face: The thinner slab moves PBEsol's dipole of 0.033 debye by 0.021, so the dipoles are only rough.", "Of the (430) face: The thinner slab moves PBEsol's dipole of 0.023 debye by 0.016, so the dipoles are only rough.", "Of the (650) face: The thinner slab moves PBEsol's dipole of 0.002 debye by 0.009, so the dipoles are only rough.", "Of the (5 3 -1) face: The thinner slab moves PBEsol's dipole of 0.014 debye by 0.011, so the dipoles are only rough.", "Of the (7 5 -1) face: The thinner slab moves PBEsol's dipole of 0.025 debye by 0.017, so the dipoles are only rough.", "Of the (11 9 -1) face: The thinner slab moves PBEsol's dipole of 0.006 debye by 0.009, so the dipoles are only rough.", "Of the (13 11 -1) face: The thinner slab moves PBEsol's dipole of 0.028 debye by 0.033, so the dipoles are only rough.", "The steps around some island would cost no energy in RPBE, so no shape is given there.", "The lowest step's energy is under 20 meV/Å, so a numerical error of a few meV/Å would change the ratios and the shape greatly."]}, "run_times": ["r²SCAN+rVV10 fit of a bulk lattice, in VASP (1 atoms): 269 s on 16 vCPUs (AMD EPYC).", "PBEsol fit of a bulk lattice, in VASP (1 atoms): 50 s on 16 vCPUs (AMD EPYC).", "RPBE fit of a bulk lattice, in VASP (1 atoms): 55 s on 16 vCPUs (AMD EPYC).", "LDA fit of a bulk lattice, in VASP (1 atoms): 34 s on 16 vCPUs (AMD EPYC).", "PBEsol relaxation of a slab, in VASP, 24 runs (6 to 29 atoms): 153 to 4,644 s each on 16 vCPUs (AMD EPYC, Intel Xeon).", "r²SCAN+rVV10 single point of a slab, in VASP, 19 runs (6 to 29 atoms): 449 to 6,223 s each on 16 vCPUs (AMD EPYC, Intel Xeon).", "PBEsol single point of a slab, in VASP, 27 runs (6 to 29 atoms): 169 to 3,478 s each on 16 vCPUs (AMD EPYC, Intel Xeon).", "RPBE single point of a slab, in VASP, 19 runs (6 to 29 atoms): 142 to 3,280 s each on 16 vCPUs (AMD EPYC, Intel Xeon).", "LDA single point of a slab, in VASP, 19 runs (6 to 29 atoms): 107 to 4,640 s each on 16 vCPUs (AMD EPYC, Intel Xeon).", "PBEsol relaxation of a slab, in VASP, 16 runs (31 to 86 atoms): 297 to 4,164 s each on 32 vCPUs (AMD EPYC, Intel Xeon).", "r²SCAN+rVV10 single point of a slab, in VASP, 9 runs (36 to 86 atoms): 2,112 to 9,912 s each on 32 vCPUs (AMD EPYC, Intel Xeon).", "PBEsol single point of a slab, in VASP, 25 runs (31 to 86 atoms): 457 to 7,928 s each on 32 vCPUs (AMD EPYC, Intel Xeon).", "RPBE single point of a slab, in VASP, 9 runs (36 to 86 atoms): 659 to 18,658 s each on 32 vCPUs (AMD EPYC, Intel Xeon).", "LDA single point of a slab, in VASP, 9 runs (36 to 86 atoms): 547 to 6,160 s each on 32 vCPUs (AMD EPYC, Intel Xeon)."]}